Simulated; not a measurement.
{"formula": "RbLaMnWO6", "space_group": "P2_1", "property": "magnetic ground state among collinear orders", "method": {"name": "r²SCAN+U (U = 1.7 eV on Mn and 3 eV on W)", "program": "dft", "known_error": "On oxides and halides with a U in our tests, it told rightly whether a magnet has a net moment or is an antiferromagnet in 158 of 184, missed measured ordered moments by 0.3 μB on average, and gave an order to 10 of 11 that really have none. Its competing phases and elements may have used any of our builds. Put on one zero, their energies agreed within 0.13 meV per atom in nine of ten, but about one magnetic run in fifty ended in another state."}, "notes": ["The moments are spins alone, and a site's is that within a sphere whose radius is about 0.4 of its atom's shortest bond.", "A label such as O3 counts that element's sites, in the structure's order.", "The values with spin–orbit coupling rest on a further run, with no atom moved and the spins started along c. All the others leave it out.", "In our tests on oxides of divalent Mn or Ni, the gap in r²SCAN with a U was mostly too narrow, by up to 1.8 eV."], "caution": "Some of these results are doubtful; see the notes after them.", "values": {"magnetic_order": "antiferromagnetic", "kind_of_order_is_decided_in_this_method": true, "net_moment_μB_per_formula_unit": 0.0, "site_moments_μB": {"Mn": [4.2, -4.2], "O3": [0.03, -0.03]}, "with_spin_orbit": {"sizes_of_spin_moments_μB": {"Mn": 4.2}}, "without_it_on_the_same_k_points": {"sizes_of_spin_moments_μB": {"Mn": 4.2}}, "list_of_orders": [{"order": "the ground state's order (spins opposed in none of the Mn–Mn pairs at 5.65 Å, none at 5.69 Å, all at 5.71 Å, all at 5.79 Å and none at 5.83 Å)", "energy_meV_per_magnetic_atom": -3.9}, {"order": "spins opposed in all of the Mn–Mn pairs at 5.65 Å, none at 5.69 Å, all at 5.71 Å, none at 5.79 Å and all at 5.83 Å", "energy_meV_per_magnetic_atom": -3.9}, {"order": "spins opposed in half of the Mn–Mn pairs at 5.65 Å, all at 5.69 Å, none at 5.71 Å, half at 5.79 Å and half at 5.83 Å", "energy_meV_per_magnetic_atom": -3.5}, {"order": "spins opposed in none of the Mn–Mn pairs at 5.65 Å, none at 5.69 Å, all at 5.71 Å, none at 5.79 Å and all at 5.83 Å", "energy_meV_per_magnetic_atom": -3.5}, {"order": "parallel spins", "energy_meV_per_magnetic_atom": 0}]}, "structure": {"cell": {"a": 5.712, "b": 5.689, "c": 8.211, "beta": 90.41}, "sites": [["Rb", "2a", 0.2427, 0, -0.0004], ["La", "2a", 0.2416, 0.0173, 0.4988], ["Mn", "2a", 0.2564, 0.5055, 0.7546], ["W", "2a", 0.2445, 0.5031, 0.2526], ["O", "2a", -0.0054, 0.2308, 0.7428], ["O", "2a", 0.0268, 0.2515, 0.2555], ["O", "2a", 0.1869, 0.4928, 0.497], ["O", "2a", 0.2784, 0.5024, 0.03], ["O", "2a", 0.4762, 0.7448, 0.3039], ["O", "2a", 0.5064, 0.7761, 0.6959]], "relaxed_in": "r²SCAN+U (U = 1.7 eV on Mn and 3 eV on W)", "starting_structure": "a calculated one from the Materials Project"}, "ground_state": {"method": "r²SCAN+U", "program": "dft", "energy_above_hull_meV_per_atom": 0}, "notes_on_the_results": {"notes": ["By their coarse meshes of k-points, the list's energies can be several meV off.", "Spins are parallel out to 5.69 Å, and opposed in all of the Mn–Mn pairs at 5.71 Å and in all at 5.75 Å. The spins form alternating (1 0 −1) layers, 4.7 Å apart.", "This is the lowest state found from ten collinear starts. The list's distances and energies, per Mn, are from rougher runs with fewer k-points, on the structure relaxed from parallel spins. With the two compared states relaxed and with the full k-points, this state lies 3.9 meV per Mn below parallel spins. In rougher runs, whose k-points may differ, another magnetic order lies only 1.5 meV per Mn above the one that is given, and has a gap in r²SCAN+U that is about 0.3 eV narrower. The list leaves out further states, from −3.3 up."]}}